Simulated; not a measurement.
{"formula": "C7H6AuCl3N2", "space_group": "Cc", "property": "electric field gradients and quadrupole couplings", "method": {"name": "r²SCAN+rVV10", "program": "dft", "known_error": "These runs use's own PAW data, which differ from the ground state's."}, "notes": ["The gradients are for atoms at rest. Vzz is the tensor's principal value of largest size. A coupling is the size of eQVzz/h, for the isotope's tabulated quadrupole moment Q (Stone, IAEA, INDC(NDS)-0833, 2021). A site's number counts its element's sites in the structure's order.", "Spin–orbit coupling is left out, which can move the gradients at and beside Au. In our tests it moved some heavy elements' by next to nothing, and Bi's in Bi₂Se₃ by over half.", "Our tests had no ²H, and no ¹⁴N in a molecule. Where water or a CH₃, NH₃ or NH₄ group turns, a measured coupling is an average, and can be far smaller."], "caution": "The crystal's structure or ground state is in some doubt; see the notes after the results.", "structure": {"cell": {"a": 8.335, "b": 20.826, "c": 6.397, "beta": 114.71}, "sites": [["Au", "4a", -0.0022, 0.1967, 0.0025], ["C", "4a", 0.0514, 0.4824, 0.9576], ["C", "4a", 0.0943, 0.0391, 0.7873], ["C", "4a", 0.1148, 0.1044, 0.7598], ["C", "4a", 0.2395, 0.0008, 0.3504], ["C", "4a", 0.2781, 0.1302, 0.7942], ["C", "4a", 0.4047, 0.0248, 0.8893], ["C", "4a", 0.4239, 0.0906, 0.8597], ["N", "4a", 0.1664, 0.4459, 0.0129], ["N", "4a", 0.4665, 0.3533, 0.204], ["H", "4a", 0.0517, 0.3898, 0.3889], ["H", "4a", 0.2249, 0.0519, 0.3699], ["H", "4a", 0.2916, 0.1812, 0.7732], ["H", "4a", 0.3492, 0.3785, 0.1412], ["H", "4a", 0.4628, 0.3193, 0.0856], ["H", "4a", 0.4665, 0.4802, 0.2592], ["Cl", "4a", 0.0651, 0.2464, 0.3477], ["Cl", "4a", 0.0839, 0.286, 0.8653], ["Cl", "4a", 0.3951, 0.3911, 0.6272]], "relaxed_in": "r²SCAN+rVV10", "starting_structure": "a measured one from the Crystallography Open Database"}, "values": {"sites": {"Au": {"Vzz_1e21_V_per_m2": 7.6, "asymmetry": 0.46, "Vzz_axis": "at 81° to its shortest bond (to N)", "isotope": "197Au", "quadrupole_coupling_size_MHz": 101, "highest_NQR_line_MHz": 52.0}, "C1": {"Vzz_1e21_V_per_m2": -4.24, "asymmetry": 0.04}, "C2": {"Vzz_1e21_V_per_m2": 3.05, "asymmetry": 0.22}, "C3": {"Vzz_1e21_V_per_m2": -3.47, "asymmetry": 0.21}, "C4": {"Vzz_1e21_V_per_m2": 3.41, "asymmetry": 0.22}, "C5": {"Vzz_1e21_V_per_m2": 3.21, "asymmetry": 0.24}, "C6": {"Vzz_1e21_V_per_m2": -2.15, "asymmetry": 0.22}, "C7": {"Vzz_1e21_V_per_m2": 3.63, "asymmetry": 0.3}, "N1": {"Vzz_1e21_V_per_m2": -7.64, "asymmetry": 0.12, "isotope": "14N", "quadrupole_coupling_size_MHz": 3.78, "highest_NQR_line_MHz": 2.95}, "N2": {"Vzz_1e21_V_per_m2": 2.07, "asymmetry": 0.55, "isotope": "14N", "quadrupole_coupling_size_MHz": 1.02, "highest_NQR_line_MHz": 0.907}, "H1": {"Vzz_1e21_V_per_m2": 2.67, "asymmetry": 0.06, "isotope": "2H", "quadrupole_coupling_size_MHz": 0.185, "highest_NQR_line_MHz": 0.141}, "H2": {"Vzz_1e21_V_per_m2": 2.71, "asymmetry": 0.06, "isotope": "2H", "quadrupole_coupling_size_MHz": 0.187, "highest_NQR_line_MHz": 0.143}, "H3": {"Vzz_1e21_V_per_m2": 2.67, "asymmetry": 0.07, "isotope": "2H", "quadrupole_coupling_size_MHz": 0.185, "highest_NQR_line_MHz": 0.142}, "H4": {"Vzz_1e21_V_per_m2": 2.62, "asymmetry": 0.07, "isotope": "2H", "quadrupole_coupling_size_MHz": 0.181, "highest_NQR_line_MHz": 0.139}, "H5": {"Vzz_1e21_V_per_m2": 2.9, "asymmetry": 0.06, "isotope": "2H", "quadrupole_coupling_size_MHz": 0.201, "highest_NQR_line_MHz": 0.153}, "H6": {"Vzz_1e21_V_per_m2": 2.72, "asymmetry": 0.08, "isotope": "2H", "quadrupole_coupling_size_MHz": 0.188, "highest_NQR_line_MHz": 0.145}, "Cl1": {"Vzz_1e21_V_per_m2": 28.6, "asymmetry": 0.06, "isotope": "35Cl", "quadrupole_coupling_size_MHz": 56.5, "highest_NQR_line_MHz": 28.3}, "Cl2": {"Vzz_1e21_V_per_m2": 28.5, "asymmetry": 0.08, "isotope": "35Cl", "quadrupole_coupling_size_MHz": 56.3, "highest_NQR_line_MHz": 28.2}, "Cl3": {"Vzz_1e21_V_per_m2": 28.0, "asymmetry": 0.06, "isotope": "35Cl", "quadrupole_coupling_size_MHz": 55.2, "highest_NQR_line_MHz": 27.6}}}, "ground_state": {"method": "r²SCAN+rVV10", "program": "dft", "energy_above_hull_meV_per_atom": 261, "magnetic_order": "none"}, "notes_on_the_results": {"notes": ["By Löwdin's projections in the DFT code, Au's d orbitals hold 9.22 electrons, and dxy + dx²−y² − (dxz + dyz)/2 − dz² is −0.59, with z along the axis of Vzz. These counts move charge from anions to cations, so they compare only between sites with like neighbours, and to about 0.03 electron. A positive imbalance makes Vzz more positive, but uneven p orbitals, which aren't counted, often outweigh it.", "The gradient at Au is less sure than the known error says. Those of linear gold(I) were 11 to 38% too small, and those of square-planar gold(III) up to 1.9 mm/s off, most of all where the measured one is near zero.", "The remaining notes are on the crystal's structure and ground state.", "In our tests on crystals of molecules, so narrow a gap in r²SCAN+rVV10 was typically 25 to 40% narrower than HSE06's."]}, "run_times": {"this_property": ["r²SCAN+rVV10 single point with electric field gradients (38 atoms, 81 k-points): 2.0 min on 4 vCPUs (Intel Xeon).", "r²SCAN+rVV10 single point (38 atoms, 81 k-points): 24 s on 16 vCPUs (AMD EPYC).", "Together these used 14 vCPU-minutes."]}}